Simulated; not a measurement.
{"formula": "Ga3I2Br", "space_group": "Cmcm", "property": "Bader charges", "method": {"name": "r²SCAN+rVV10, with Bader's analysis of the density", "program": "our DFT code", "known_error": "In our tests on over 100 crystals, our DFT code's and VASP's mean charges of an element differed by 0.01 e in the median, and by about 0.3 e at most, in perchlorates, where our DFT code's match a calculation with all the electrons."}, "notes": ["Sites are numbered by element in the order of the structure's list, and are given only where an element's atoms differ by 0.05 e or more.", "A Bader charge is not an oxidation state: in a salt it's usually smaller, and in an alloy it also counts how the atoms share the space.", "Our own script averages the atoms' charges, and gives any maximum of the density on a bond between two like atoms of a non-metal or metalloid to those atoms.", "The values leave out spin–orbit coupling."], "caution": "The crystal's structure or ground state is in some doubt; see the notes after the results.", "values": {"mean_charges_e": {"Ga": 0.5, "I": -0.46, "Br": -0.57}, "charges_of_unlike_sites_e": {"Ga1": 0.53, "Ga2": 0.48}, "mean_basin_volumes_Å3": {"Ga": 21.2, "I": 44.1, "Br": 36.2}}, "structure": {"cell": {"a": 12.241, "b": 13.423, "c": 4.575}, "sites": [["Ga", "4c", 0, 0.0722, 0.25], ["Ga", "8g", 0.1481, 0.4681, 0.25], ["I", "8g", 0.1697, 0.8538, 0.25], ["Br", "4c", 0, 0.3314, 0.25]], "relaxed_in": "r²SCAN+rVV10", "starting_structure": "a calculated one from the Alexandria database"}, "ground_state": {"method": "r²SCAN+rVV10", "program": "our DFT code", "energy_above_hull_meV_per_atom": 40, "magnetic_order": "none"}, "notes_on_the_results": {"notes": ["The remaining notes are on the crystal's structure and ground state.", "At its size, the gap in r²SCAN+rVV10 is typically 20 to 40% too narrow, by our tests, and can be under half the real one."]}, "run_times": {"this_property": ["Our DFT code, r²SCAN+rVV10 single point with Bader charges (12 atoms, 96 k-points): 91 s on 4 vCPUs (Intel Xeon)."]}}